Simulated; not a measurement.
{"formula": "Cd2(SO4)(OH)2", "space_group": "P2_1/c", "property": "electric field gradients and quadrupole couplings", "method": {"name": "r²SCAN", "program": "dft", "known_error": "In our tests on 74 crystals, 83 quadrupole couplings of various elements lay typically 10% from the measured ones, and within 25% four times in five, though small ones can be far off."}, "notes": ["The gradients are for atoms at rest. Vzz is the tensor's principal value of largest size. A coupling is the size of eQVzz/h, for the isotope's tabulated quadrupole moment Q (Stone, IAEA, INDC(NDS)-0833, 2021). A site's number counts its element's sites in the structure's order.", "Our tests had no ²H. Where water or a CH₃, NH₃ or NH₄ group turns, a measured coupling is an average, and can be far smaller.", "The remaining notes are on the crystal's structure and ground state.", "The gap in r²SCAN is typically 20 to 30% too narrow, by our tests."], "values": {"sites": {"Cd1": {"Vzz_1e21_V_per_m2": -11.1, "asymmetry": 0.6}, "Cd2": {"Vzz_1e21_V_per_m2": -11.3, "asymmetry": 0.38}, "H1": {"Vzz_1e21_V_per_m2": 3.91, "asymmetry": 0.03, "isotope": "2H", "quadrupole_coupling_size_MHz": 0.27, "highest_NQR_line_MHz": 0.204}, "H2": {"Vzz_1e21_V_per_m2": 3.93, "asymmetry": 0.03, "isotope": "2H", "quadrupole_coupling_size_MHz": 0.271, "highest_NQR_line_MHz": 0.206}, "S": {"Vzz_1e21_V_per_m2": -0.63, "asymmetry": 0.57, "isotope": "33S", "quadrupole_coupling_size_MHz": 1.06, "highest_NQR_line_MHz": 0.556}, "O1": {"Vzz_1e21_V_per_m2": 8.89, "asymmetry": 0.36, "Vzz_axis": "towards a neighbouring H", "isotope": "17O", "quadrupole_coupling_size_MHz": 5.5, "highest_NQR_line_MHz": 1.61}, "O2": {"Vzz_1e21_V_per_m2": 14.1, "asymmetry": 0.14, "Vzz_axis": "towards a neighbouring S", "isotope": "17O", "quadrupole_coupling_size_MHz": 8.75, "highest_NQR_line_MHz": 2.62}, "O3": {"Vzz_1e21_V_per_m2": 13.8, "asymmetry": 0.21, "Vzz_axis": "towards a neighbouring S", "isotope": "17O", "quadrupole_coupling_size_MHz": 8.52, "highest_NQR_line_MHz": 2.53}, "O4": {"Vzz_1e21_V_per_m2": 13.9, "asymmetry": 0.24, "Vzz_axis": "towards a neighbouring S", "isotope": "17O", "quadrupole_coupling_size_MHz": 8.62, "highest_NQR_line_MHz": 2.56}, "O5": {"Vzz_1e21_V_per_m2": 8.8, "asymmetry": 0.34, "Vzz_axis": "towards a neighbouring H", "isotope": "17O", "quadrupole_coupling_size_MHz": 5.44, "highest_NQR_line_MHz": 1.6}, "O6": {"Vzz_1e21_V_per_m2": 13.8, "asymmetry": 0.25, "Vzz_axis": "towards a neighbouring S", "isotope": "17O", "quadrupole_coupling_size_MHz": 8.57, "highest_NQR_line_MHz": 2.54}}}, "structure": {"cell": {"a": 6.958, "b": 7.56, "c": 11.439, "beta": 119.86}, "sites": [["Cd", "4e", 0.1553, 0.0353, 0.1676], ["Cd", "4e", 0.3273, 0.1663, 0.5026], ["H", "4e", 0.0775, 0.7146, 0.0457], ["H", "4e", 0.2348, 0.6746, 0.867], ["S", "4e", 0.3097, 0.0082, 0.7819], ["O", "4e", 0.0281, 0.1899, 0.9753], ["O", "4e", 0.1573, 0.5914, 0.312], ["O", "4e", 0.2462, 0.5154, 0.1389], ["O", "4e", 0.3029, 0.2002, 0.8088], ["O", "4e", 0.3199, 0.5687, 0.8756], ["O", "4e", 0.4608, 0.0587, 0.13]], "relaxed_in": "r²SCAN", "starting_structure": "a calculated one from the Materials Project"}, "ground_state": {"method": "r²SCAN", "program": "dft", "energy_above_hull_meV_per_atom": 0, "magnetic_order": "none"}, "notes_on_the_results": {"notes": ["By Löwdin's projections, O2's p orbital along the axis of Vzz holds 1.47 electrons, and the two across it 1.80 each on average; O4's p orbital along the axis of Vzz holds 1.47 electrons, and the two across it 1.81 each on average; O6's p orbital along the axis of Vzz holds 1.47 electrons, and the two across it 1.81 each on average. These counts move charge from anions to cations, so they compare only between sites with like neighbours, and to about 0.03 electron. In our tests such counts followed large changes of a gradient, but not always those of about 10%."]}, "run_times": {"this_property": ["r²SCAN single point with electric field gradients (44 atoms, 80 k-points): 20 s on 16 vCPUs (AMD EPYC).", "r²SCAN single point (44 atoms, 80 k-points): 32 s on 16 vCPUs (AMD EPYC).", "Together these used 14 vCPU-minutes."]}}